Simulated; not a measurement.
{"formula": "RbMoCl6", "space_group": "C2/c", "property": "refractive index and optical absorption", "method": {"name": "r²SCAN+U+rVV10 by independent particles, moved to HSE06's gap, without excitons, local fields, phonons or spin–orbit coupling", "program": "dft", "known_error": "We have no test on magnets, and in our tests on 54 other crystals with direct gaps over 1.2 eV, it missed the refractive index measured below the gap by 3% on average."}, "notes": ["In a magnet one shift for all transitions is crude, and those within an ion's own shell, which colour many such crystals, are missing.", "The onsets share the error of HSE06's gap. In our one test on a magnet of a 4d or 5d metal HSE06's gap was about 2 eV wider than the measured one, and in 44 magnetic insulators of 3d metals it missed by 0.7 eV on average.", "Coordinates of k are in the reciprocal axes of the conventional cell.", "The remaining notes are on the crystal's structure and ground state.", "r²SCAN+U+rVV10 can choose the wrong magnetic order, or give one to a crystal that really has none."], "caution": "The crystal's structure or ground state is in some doubt; see the notes after the results.", "values": {"refractive_index_at_long_wavelengths": 2.25, "electronic_permittivity": 5.05, "refractive_index_at_589_nm": 2.78, "refractive_index_at_589_nm_by_polarisation": {"along c": 2.62, "along b": 2.72, "perpendicular to the bc plane": 3.0}, "birefringence_at_long_wavelengths": 0.108, "birefringence_at_589_nm": 0.387, "abbe_number": null, "onset_of_direct_absorption_at_1_per_μm_eV": 1.46, "onset_above_band_gap_eV": 0.23, "onset_of_direct_absorption_at_10_per_μm_eV": 2.1, "direct_absorption_at_589_nm_per_μm": 10, "efficiency_of_an_ideal_solar_cell_0.5_μm_thick_by_direct_absorption_percent": 25.6}, "structure": {"cell": {"a": 11.625, "b": 6.134, "c": 11.91, "beta": 101.48}, "sites": [["Rb", "4e", 0, 0.095, 0.25], ["Mo", "4c", 0.25, 0.25, 0], ["Cl", "8f", 0.0776, 0.4015, 0.8965], ["Cl", "8f", 0.1467, 0.0631, 0.5347], ["Cl", "8f", 0.213, 0.4109, 0.1686]], "relaxed_in": "r²SCAN+U+rVV10 (U = 2.7 eV on Mo)", "starting_structure": "a guess, made by putting other elements into another crystal's structure, and relaxing or resizing it with learned potentials"}, "ground_state": {"method": "r²SCAN+U+rVV10", "program": "dft", "energy_above_hull_meV_per_atom": 2, "magnetic_order": "ferromagnetic", "kind_of_order_is_decided_in_this_method": false}, "notes_on_the_results": {"notes": ["Every transition is moved up by 0.47 eV, which makes the least direct gap 1.29 eV, as in HSE06. The band gap in HSE06 is 1.23 eV, and without phonons nothing is absorbed between the two.", "The transition across r²SCAN+U+rVV10's least direct gap, at the zone-boundary point k = (1, 0, 0), is forbidden or nearly so: its Kane energy 2|p|²/m is under 0.01 eV. The first transition at that point whose mean Kane energy is 1 eV or more lies 2.27 eV higher.", "Some polarisation reaches 1 per μm at 1.41 eV, and at 1.55 eV all of them do, a spread of 0.14 eV. The first polarisation lies along b and the last at 47° from c, 90° apart.", "Up to 8 eV, the mean ε₂, smoothed by 0.1 eV, has peaks of 4.3 at 2.3 eV, 4.3 at 3.1 eV, 4.0 at 5.9 eV and 4.1 at 7.3 eV.", "Light of 589 nm lies above the direct gap, so the index there is the real part of a complex one, which we haven't tested and which can change fast with the wavelength. The mean index doesn't rise from 656 nm to 486, where it is 2.76 and 2.15, so it has no Abbe number.", "Sunlight (AM1.5G) offers 38.4 mA/cm² above the band gap of 1.23 eV, of which a film 500 nm thick on a mirror, with no reflection at its front, absorbs 29.9 by direct transitions. With only the radiative loss of a perfect absorber with that gap, a film's efficiency would be 25.6%.", "The remaining notes are on the crystal's structure and ground state.", "The magnetic order is undecided, since the lowest states are too close to rank with confidence.", "The gap depends on the order: in r²SCAN+U+rVV10 and on the same k-points, another state, with opposed spins and no net moment, has a gap that is 0.12 eV wider.", "The gap in r²SCAN+U+rVV10 may be too narrow, but a U on Mo or W can also open a gap in a crystal that is really a metal."]}, "run_times": {"this_property": ["HSE06 single point with band energies, 2 runs (16 atoms, 24 k-points, bands at 3 k-points, spin-polarised): 67 to 79 s each on 16 vCPUs (Intel Xeon).", "PBEsol+U single point, 2 runs (16 atoms, 9 k-points, spin-polarised): 8 to 11 s each on 4 vCPUs (Intel Xeon).", "PBEsol+U search for the lowest filling of the orbitals (16 atoms, 9 k-points, spin-polarised, light settings): 1.9 min on 4 vCPUs (Intel Xeon).", "r²SCAN+U+rVV10 single point with independent-particle optics (16 atoms, 120 k-points, 60-point k-mesh for the optics, 152 bands, k·p interpolation between the k-points, spin-polarised): 96 s on 16 vCPUs (Intel Xeon).", "r²SCAN+U+rVV10 single point with independent-particle optics (16 atoms, 120 k-points, 1 k-point for the optics, 35 empty bands, spin-polarised): 1.7 min on 16 vCPUs (Intel Xeon).", "Together these used 1.7 vCPU-hours."]}}